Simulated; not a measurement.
{"property": "adsorption energy", "adsorbate": "H2S", "adsorbate_name": "hydrogen sulfide", "adsorbate_formula": "H2S", "surface": "bare C54-TiSi₂(001)", "series": ["Adsorption of the hydrides of Si, P, S and Cl on bare C54-TiSi₂(001), changing the element", "Adsorption of the hydrides of group 16 on bare C54-TiSi₂(001), changing the element", "Adsorption of H2S and the thiols, RSH, on bare C54-TiSi₂(001), changing the group R", "Adsorption of H2S on bare silicides and aluminides, changing the compound"], "definition": "The energy of the slab with one adsorbate, less those of the relaxed clean slab and the free adsorbate, so that a negative one means binding. It has no zero-point, thermal or spin–orbit term.", "method": "Plane-wave PAW DFT, with a dipole correction and Gaussian smearing of 0.2 eV, extrapolated to none. r²SCAN+rVV10 relaxed the slabs at a cutoff of 570 eV with a shifted 2×2 mesh, and their energies are single points with a Γ-centred 3×3 mesh. rev-vdW-DF2, vdW-DF2, optB88-vdW and RPBE each relaxed the lowest structure and its references again, with no search of its own (so a looser form may be lower in it) and with the slab scaled to its own lattice, at 510 eV (570 for vdW-DF2 and optB88-vdW). The free adsorbate is in a box, at Γ with 0.01 eV of smearing. The DFT code's cutoffs are the middle of a smooth edge, and its single points have its search for lower electronic states. The slab's runs have no spin.", "slab": "The slab was cut from the bulk crystal, with 4 atomic layers. The lowest 2 are held at the bulk's places. Its cell has 32 Ti and 64 Si, and one adsorbate on one side, which is 0.64 per nm².", "search": "The learned potential PET-MAD with D3 and another learned potential proposed poses from 208 starts and 24 further moves. DFT took a few steps in 13 trials, and went on to relax 7. The search was for the whole molecule, and didn't look for its reactions, whose products may lie much lower. Starts were put in contact, so a barrier may lie between the gas and a structure here.", "known_errors": "This sort of face wasn't checked against measurements. On others r²SCAN+rVV10 mostly bound small adsorbates too strongly, with mean errors of 23% for atoms, radicals and CO on bare metals, 31% for other molecules there and 41% on bare conducting compounds. Against the RPA on its own structures, on Cu, Ru, Mo and TiN, r²SCAN+rVV10 bound molecules more strongly by 0.42 eV on average (44%, in 38 cases), and atoms and radicals by 0.45 eV (12%, in 17). rev-vdW-DF2 did so by 21% and 13%. In 70 random cases, two searches that were at least as thorough as this one differed by over 0.05 eV in five (by up to 1.2 eV, or about 50%), and in a sixth only one of them found a minimum with the molecule whole. So a lower structure is missed in a few per cent or more. In 25 cases, 1.3 to 2 times the area moved the energy by 0.02 eV on average (1%), and 0.19 at most. On ten metallic faces two more held layers moved CO's and O's energies by 0.06 eV on average (2%), and by 0.13 at most.", "notes": ["This four-layer slab takes a slight (2×1) distortion, which is calculated and not a measured one.", "The energies here count from a higher, metastable form."], "adsorption_energy_eV": {"r²SCAN+rVV10": -0.92, "rev-vdW-DF2": -0.9, "vdW-DF2": null, "optB88-vdW": -0.93, "RPBE": -0.43}, "why_null": {"vdW-DF2": "The slab doesn't keep its form in that functional, where atoms of the clean one moved by up to 1.1 Å."}, "agreement": "The 4 functionals agree on the sign. They span 0.50 eV, or 54% of r²SCAN+rVV10's value.", "lower_product_from_another_start": {"about": "So in r²SCAN+rVV10 the whole adsorbate is at best metastable. The barrier to this wasn't calculated and may be high, and other products may lie lower.", "binding": "It is split into SH (bonded to the surface's Si and Ti) and H (bonded to the surface's Si and Ti). Within the adsorbate 1 S–H bond opened.", "energy_from_the_same_zero_eV": {"r²SCAN+rVV10": -1.81, "rev-vdW-DF2": -1.76, "vdW-DF2": null, "optB88-vdW": -1.76, "RPBE": -1.19}, "why_null": {"vdW-DF2": "The slab doesn't keep its form in that functional, where atoms of the clean one moved by up to 1.1 Å."}}, "log10_of_the_desorption_rate_per_s": {"about": "Only an estimate, which takes the binding energy for the barrier. Its prefactor of 1e15 per second is assumed, and could be off by two or three powers of ten. Each 0.1 eV of error in the energy is about another, and r²SCAN+rVV10 mostly binds too strongly, so the true rate is probably higher, and may lie outside the range. A reaction may come first.", "150 °C": {"r²SCAN+rVV10": 4, "range_over_the_functionals": [4, 10]}, "300 °C": {"r²SCAN+rVV10": 7, "range_over_the_functionals": [7, 11]}}, "in_r²SCAN+rVV10": {"geometry": {"about": "A bond here is a distance within 0.4 Å of the sum of two covalent radii, or 0.3 Å with H.", "binding": "Its S is bonded to 1 Ti of the surface.", "bonds_to_the_surface": {"adsorbate S (which had bonds to 2 H) to surface Ti": {"ang": [2.6], "bond_index_ICOBI": [0.37]}}, "height_of_its_lowest_S_over_the_outermost_Si_and_Ti_ang": 2.65, "its_most_changed_bonds_free_and_adsorbed_ang": {"S–H": [[1.341, 1.35], [1.341, 1.349]]}, "angles_free_and_adsorbed_deg": {"at its bonded S": [[91.9], [92.1]]}, "largest_move_in_the_slab_but_for_H_ang": {"Ti": 0.07}, "shortest_distance_to_its_periodic_images_ang": 11.26}, "parts_of_the_energy_eV": {"straining_the_slab": 0.02, "straining_the_adsorbate": 0.0, "joining_the_two_in_those_shapes": -0.94}, "rVV10's_term_within_the_whole_eV": -0.17, "bader_charges_e": {"net_on_the_adsorbate's_atoms": -0.02, "at_its_closest_bonds_before_and_after": {"adsorbate S (which had bonds to 2 H)": [0.06, -0.04], "surface Ti": [1.23, 1.29]}}, "dipole_of_the_free_adsorbate_debye": 1.01, "work_function_clean_and_covered_eV": [3.84, 3.56], "d_band_centre_of_the_clean_site_from_the_fermi_level_eV": {"Ti": 0.96}, "vibrations": {"about": "Harmonic and unscaled. The slab is fixed but for atoms bonded to the adsorbate (unless 6.5 or more times as heavy as their partner), so some modes are partly the slab's. The zero-point change is with all of it fixed. The adsorbed list has only modes with over 12% of their kinetic energy on the adsorbate. Modes against the surface are rough, and those under 100 cm⁻¹ aren't listed.", "free_per_cm": [2717, 2702, 1202], "adsorbed_per_cm": [2617, 2603, 1174, 490, 408, 273, 154, 138], "change_of_zero_point_energy_on_adsorption_eV": 0.07}, "structure": {"about": "In Å, from the slab's nearest atom, with z along the outward normal.", "cell_ang": [[12.547, 0.0, 0.0], [-1.763, 12.492, 0.0], [0.0, 0.0, 23.0]], "adsorbate": ["S -0.07 0.06 2.60", "H 1.19 0.35 2.98", "H 0.09 -1.25 2.89"], "nearest_atoms_of_the_slab": ["Ti 0.00 0.00 0.00", "Si 0.86 -2.71 0.02", "Si 2.71 -0.71 -0.08", "Si -1.90 -1.94 0.00", "Si -0.86 2.46 -0.08", "Si 1.66 2.36 -0.07", "Si -2.78 0.45 -0.02", "Ti 4.34 1.65 -0.08", "Ti -1.06 -4.60 -0.07", "Ti 3.60 -3.13 -0.07"]}}, "as_the_other_functionals_relaxed_it": {"rev-vdW-DF2": {"lattice_longer_by_percent": 0.6, "bond_from_its_S_to_Ti_ang": 2.6}, "optB88-vdW": {"lattice_longer_by_percent": 1.0, "bond_from_its_S_to_Ti_ang": 2.61}, "RPBE": {"lattice_longer_by_percent": 1.3, "bond_from_its_S_to_Ti_ang": 2.68}}, "orbital_levels_from_the_vacuum_eV": {"about": "An empty level within 1.2 eV of the vacuum is left out.", "r²SCAN+rVV10": {"free_adsorbate": {"highest_filled": -6.54}}}, "runs_below": "They are those on the slab with its adsorbate, and any that ran out of memory. The references' had like inputs, and are left out with their warnings. The first steps were stopped after six on purpose, which the DFT code can call a failure.", "run_times": ["relaxations with a learned potential, and not DFT (99 atoms): 23 s on one shared H100.", "search for poses with the learned potential PET-MAD-S 1.6.0 and D3 (99 atoms): 1,295 s on 16 vCPUs (AMD EPYC).", "r²SCAN+rVV10 first steps from several poses in the DFT code, 4 runs (99 atoms): 302 to 722 s each on 8 vCPUs (AMD EPYC).", "r²SCAN+rVV10 relaxation, 4 runs (99 atoms): 128 to 368 s each on 8 vCPUs (AMD EPYC).", "r²SCAN+rVV10 forces at displaced structures, for vibrations, in the DFT code (99 atoms): 1,300 s on 8 vCPUs (AMD EPYC).", "run in the DFT code that needed more memory, 2 runs: 457 to 498 s each on 8 vCPUs (AMD EPYC).", "r²SCAN+rVV10 single point (99 atoms): 478 s on 16 vCPUs (AMD EPYC).", "r²SCAN+rVV10 single point, 3 runs (99 atoms): 282 to 433 s each on 8 vCPUs (AMD EPYC).", "rev-vdW-DF2 relaxation, 2 runs (99 atoms): 135 to 153 s each on 8 vCPUs (AMD EPYC).", "rev-vdW-DF2 single point, 2 runs (99 atoms): 69 to 136 s each on 8 vCPUs (AMD EPYC).", "vdW-DF2 relaxation, 2 runs (99 atoms): 391 to 516 s each on 8 vCPUs (AMD EPYC).", "vdW-DF2 single point, 2 runs (99 atoms): 87 s each on 8 vCPUs (AMD EPYC).", "optB88-vdW relaxation, 2 runs (99 atoms): 156 to 293 s each on 8 vCPUs (AMD EPYC).", "optB88-vdW single point, 2 runs (99 atoms): 122 to 142 s each on 8 vCPUs (AMD EPYC, Intel Xeon).", "RPBE relaxation, 2 runs (99 atoms): 75 to 102 s each on 8 vCPUs (AMD EPYC).", "RPBE single point, 2 runs (99 atoms): 66 to 159 s each on 8 vCPUs (AMD EPYC, Intel Xeon)."]}